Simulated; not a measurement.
{"material": "amorphous Al₇₅Te₂₅ oxide", "nominal_atomic_percent": {"Al": 28.57, "O": 61.9, "Te": 9.52}, "how_its_cells_were_made": "The learned potential PET-MAD-S 1.6 cooled 6 melts of about 98 atoms (starting temperature 3100 to 3800 K) at 69 to 83 K/ps, with its pressure corrected to DFT's, to 45% of their starting temperature, and then to 300 K in a few ps. VASP, in r²SCAN+rVV10 without spin, then relaxed each glass's atoms and volume at 0 K. Springs kept the hot anions from pairing. So fast a quench leaves more disorder than a real glass has, and the composition may really crystallise or unmix.", "cell": "Number 2 of 6. One cell's values scatter about the glass's.", "atoms_in_the_cell": {"Al": 28, "O": 62, "Te": 10}, "structure": {"method": "A learned potential's quench, last relaxed in r²SCAN+rVV10 by our DFT code.", "cubic_cell_side_angstrom": 10.87, "positions_angstrom": {"Al": [[6.41, 7.2, 1.58], [4.02, 9.63, 6.12], [4.18, 8.11, 10.39], [9.22, 2.12, 1.0], [1.61, 5.17, 7.22], [6.51, 2.28, 2.35], [3.47, 6.3, 1.86], [10.6, 10.1, 8.82], [9.54, 4.18, 7.27], [0.59, 0.69, 4.78], [4.88, 4.94, 6.53], [1.19, 1.43, 1.87], [8.66, 1.47, 8.63], [0.7, 8.46, 6.04], [5.68, 5.08, 3.34], [1.8, 9.36, 10.55], [3.22, 1.72, 5.67], [6.54, 7.4, 8.14], [9.12, 6.24, 5.09], [2.22, 9.39, 2.9], [10.82, 8.05, 0.94], [0.83, 2.03, 7.63], [9.22, 5.64, 1.78], [2.74, 9.48, 8.28], [6.0, 7.11, 5.12], [4.88, 1.05, 8.22], [2.95, 2.35, 10.14], [4.09, 0.42, 0.7]], "O": [[1.08, 3.19, 2.28], [9.49, 5.73, 3.46], [10.52, 8.87, 7.51], [8.11, 9.91, 3.83], [1.26, 6.6, 6.12], [2.09, 5.71, 3.34], [7.19, 9.04, 7.73], [10.05, 7.84, 5.11], [3.87, 0.12, 5.01], [4.21, 2.03, 7.02], [9.51, 4.69, 9.06], [2.69, 8.13, 9.42], [4.3, 10.25, 7.8], [2.4, 9.05, 6.64], [7.72, 7.34, 5.47], [6.34, 6.78, 3.27], [4.39, 1.34, 9.89], [6.7, 0.81, 8.32], [3.38, 7.82, 2.91], [6.16, 3.7, 6.48], [1.55, 10.44, 9.11], [9.67, 8.5, 2.17], [7.9, 6.78, 9.04], [10.61, 1.14, 0.97], [5.55, 8.13, 9.36], [1.32, 0.21, 3.22], [1.72, 2.47, 9.0], [0.42, 3.74, 7.01], [6.85, 3.77, 3.59], [7.03, 8.85, 1.39], [2.59, 1.41, 0.78], [6.33, 3.32, 0.92], [9.71, 6.01, 6.98], [5.56, 1.7, 3.84], [1.45, 8.94, 1.38], [5.7, 6.43, 7.03], [1.59, 1.16, 6.23], [4.45, 4.93, 2.22], [10.83, 8.99, 10.3], [3.23, 4.77, 6.88], [8.4, 2.26, 10.23], [8.67, 4.46, 5.61], [7.57, 5.94, 1.04], [8.12, 1.6, 2.25], [10.57, 10.19, 5.33], [4.8, 7.16, 0.84], [10.67, 2.21, 4.43], [3.65, 9.75, 10.85], [10.34, 6.4, 0.65], [8.52, 2.72, 7.38], [2.23, 6.35, 0.58], [8.77, 10.54, 9.32], [9.07, 3.96, 1.03], [5.05, 5.55, 4.89], [10.35, 0.98, 8.14], [5.11, 8.59, 5.33], [3.2, 4.06, 10.48], [1.3, 5.69, 8.89], [3.63, 10.48, 2.44], [5.62, 0.74, 1.58], [2.65, 2.85, 4.46], [1.58, 8.52, 4.36]], "Te": [[8.86, 9.24, 5.57], [1.49, 4.85, 10.6], [8.49, 9.92, 1.95], [5.22, 10.75, 3.43], [6.93, 9.99, 9.31], [9.77, 6.59, 8.83], [7.54, 4.15, 10.66], [7.46, 3.0, 5.39], [0.99, 3.71, 4.08], [2.74, 6.93, 4.61]]}}, "density": {"method": "The volume that VASP's r²SCAN+rVV10 gave after the learned potential's quench.", "known_error": "It was 4% from the measured density (root mean square) in 45 oxide glasses and dense films.", "g_per_cm3": 3.91}, "thermal_conductivity": {"method": "Calculated by the harmonic theory of Allen and Feldman, in r²SCAN+rVV10 without spin, by our plane-wave PAW DFT code. That relaxed the cell's atoms again at its volume, to 0.003 eV/Å, and found its force constants by perturbation theory, at 500 eV and Γ. They were interpolated to 4×4×4 wavevectors, with the long-ranged forces of the Born charges. A mode's diffusivity sums its couplings to the others by the heat flux, and we gave that sum's delta function a Gaussian's standard deviation of 1.3 meV, which is four spacings of the lower half of the modes. The modes have Bose–Einstein statistics, and the structure is frozen at every temperature. Anharmonicity, the long free paths of sound waves, any electrons' heat and a film's interfaces are left out.", "known_error": "It usually reads low, and it failed its check on films. For about 55 bulk oxide glasses at room temperature, it gave a median 0.8 of the measured value, and 0.65 to 1.1 for eight in ten. About a quarter of those were measured as diffusivities, which we multiplied by our own heat capacities. For 19 oxide and nitride films the median was 0.8 too, but that range was 0.5 to 1.6, and it predicted the changes between one laboratory's films no better than assuming none. In–Zn and In–Ga–Zn oxides read 0.45 to 0.75, and no oxide of Hf or Zr could be checked. Other temperatures are nearly unchecked, and the cold values can be much lower still, as Si₃N₄'s was at 100 K.", "at_300_k_w_per_m_k": 0.87, "along_x_y_and_z_at_300_k_w_per_m_k": [0.894, 0.81, 0.905], "by_temperature_w_per_m_k": {"100 K": 0.398, "150 K": 0.577, "200 K": 0.707, "250 K": 0.801, "300 K": 0.87, "400 K": 0.958, "500 K": 1.01, "600 K": 1.04}}, "dielectric_response": {"method": "Perturbation theory in r²SCAN+rVV10 by our DFT code, on a shifted 2×2×2 mesh, with the ions' part from the harmonic modes at Γ. One soft mode can dominate that part in a cell.", "known_error": "These weren't themselves checked against measurements. In 356 oxide cells both constants were a median 2% above those of a method in VASP, whose static constant erred by about 25% against measured oxides. That one was 1.6 to 1.8 times too high for five of nine films with much La or Zr, and only 0.4 to 0.6 of the four highest measured constants, those of Nb₂O₅, SrTa₂O₆, LaLuO₃ and a bismuth borate.", "electronic_dielectric_constant": 3.25, "static_dielectric_constant": 10.0, "mean_born_charges_e": {"Al": 2.81, "O": -1.88, "Te": 3.82}}, "run_times": ["r²SCAN+rVV10 relaxation, perturbation theory with a field and Allen–Feldman sums in our DFT code (100 atoms): 414 s on 16 vCPUs (AMD EPYC)."]}